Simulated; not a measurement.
{"property": "core-level binding energies and their shifts (XPS)", "surface": "β-Si₃N₄(0001) with 6.0 NH₂ and 6.0 NH per nm²", "species": "TiBr4 (titanium tetrabromide), adsorbed whole. Its Ti is bonded to 1 N of the surface. It accepts 2 hydrogen bonds.", "structure_from": "r²SCAN+rVV10 in our DFT code relaxed it, after a search with a learned potential. It's a structure in which the adsorbate stays whole, but not the lowest.", "series": ["Core levels after adsorption of compounds of Ti on β-Si₃N₄(0001) with 6.0 NH₂ and 6.0 NH per nm², changing the ligands", "Core levels after adsorption of the compounds MBr4 on β-Si₃N₄(0001) with 6.0 NH₂ and 6.0 NH per nm², changing the central atom M", "Core levels after adsorption of TiBr4 on the metals, nitrides and oxides that meet in selective deposition, changing the surface"], "slab": "The slab was cut from the bulk crystal, with five atomic planes. Its lowest layers are held at the bulk's places, and their cut bonds are capped with H. Its top was annealed with the learned potential PET-MAD-S 1.6, and r²SCAN+rVV10 then chose among several forms. Here its cell has 45 Si, 69 N, 45 H, Ti and 4 Br in all, on 1.50 nm², which makes 0.67 of the added species per nm². The crystal's own narrow channels run straight through the slab, to its held back.", "definition": "A binding energy is the energy that takes one electron out of that atom's core shell, with the other electrons relaxed and the nuclei held, as in the main line of an X-ray photoelectron spectrum (XPS). It counts from the clean face's vacuum level, with the substrate's own lines held where they are on the clean face, as spectra are aligned in practice. A measured spectrum counts from the sample's Fermi level, and so lies several eV lower, so it's the distances between the lines here, the substrate's included, that compare with one. A shift is this line less the other, so that a positive one is a higher binding energy. Its initial-state part is the change in the depth of the shell's Kohn–Sham level without a hole, and its final-state part is the rest, which is negative where the hole is better screened. Satellites, multiplets and vibrations are left out.", "method": "Plane-wave PAW DFT in VASP 6.6.1, in r²SCAN, HSE06 and PBEsol, all on that one structure, with a cutoff of 450 eV, real-space projectors, Gaussian smearing of 0.05 eV, the Γ point, and the Coulomb kernel cut off across the vacuum. The PAW files are Si_GW, N_GW, H, Ti_sv and Br_GW. Each energy is the difference of two self-consistent total energies, with and without the hole (ΔSCF). The hole is spherical and has no spin, and the rest of the core is frozen. The runs have no spin. The electron leaves the slab. Our own classical correction turns the thin slab, with a hole in every cell, into a thick solid with one hole. It treats the hole as a charge in a layered dielectric (after Komsa and Pasquarello, Phys. Rev. Lett. 110, 095505, 2013), whose permittivity is the slab's own answer to a field in r²SCAN. With a hole the bands' fillings are held, with few or no empty bands, so VASP's warnings of too few bands and of their order are expected. The energy is minimised until a step gains under 3 meV, or for at most 16 steps (twice, if those still gain over 30), in PBEsol from the ground state's orbitals, and then in each other functional from the last one's. That aims at the state which grows out of the ground state, though where the hole pulls an empty level down, electrons can drift into it. Charges are Bader's, from critic2, and count the hole's own. They're only a rough guide to a shift, since a hole makes its atom's basin swell, and the border between two atoms of one element moves easily. So a species' gain of Bader electrons overstates what the hole draws from the slab, most of all where its atom is bonded to the surface. A bond here is a distance within about 0.4 Å of the sum of two covalent radii.", "scale": "The calculation gives only differences, so each functional is made to match one measured line of each element, which no shift depends on: Ti 2p3/2 at 453.8 eV from the Fermi level in titanium (as given by the X-Ray Data Booklet), with HSE06 made to match r²SCAN on TiCl4 gas instead; Br 3d5/2 at 77.36 eV in HBr gas (as given by Beach, 1985); N 1s at 405.52 eV in NH3 gas (as given by Jana and Herbert, 2023); Si 2p3/2 at 107.1 eV in SiH4 gas (our estimate from the 107.3 eV that Ozaki et al., 2016 give for Si 2p, which we take for the doublet's centre). ", "known_errors": "Our lab check was on OH, water and small molecules on oxides, half of them on TiO₂. r²SCAN missed 14 measured shifts between two lines of one element in one sample by 0.30 eV on average, or 11% of their mean size (HSE06 by 0.31 eV and PBEsol by 0.29 eV), and by 1.1 at most, and had the right sign in 14 of the 14 of 0.2 eV or more. It missed 4 distances between lines of unlike elements by 0.34 eV on average, or 0.16% (HSE06 by 0.26 eV and PBEsol by 0.53 eV), and by 0.5 at most. That met our own marks. It had no case like this one, with such a species on this sort of substrate, so these values' errors may be larger. A transition metal's own line in a compound is less sure: r²SCAN missed 6 measured shifts of Ti, Cr, Fe and Co between gases by 0.45 eV on average, or 18% (HSE06 by 0.30 eV). The scale of Ti is set in a metallic crystal, and carries over to other materials less well. On such scales r²SCAN's binding energies of gases were off from measurements by -0.1 to +0.1 eV for Sn, -1.2 to -0.3 eV for Ti, -1.1 to -0.3 eV for Cr, +0.3 to +0.4 eV for Fe and +0.2 to +0.9 eV for Co (at most 0.3%), and no other element was tested. A distance between such a line and another element's has that error too, and shifts between like compounds should be surer. On the molecules by which we chose the PAW files, r²SCAN's shifts differed on average from those of all-electron PySCF, whose whole core relaxes, by 0.09 eV for Ti (3%; 3 molecules; 0.10 eV in the final-state part alone), 0.08 eV for Br (3%; 4 molecules; 0.01 eV in the final-state part alone), 0.04 eV for N (1%; 8 molecules; 0.02 eV in the final-state part alone) and 0.18 eV for Si (7%; 6 molecules; 0.11 eV in the final-state part alone). In tests on a few insulators and semiconductors, a line moved by 0.03 eV on average and 0.16 at most with the holes twice as far apart, at the same coverage (21 holes, in PBEsol); by 0.03 eV on average and 0.10 at most with a thicker slab (9 holes, in PBEsol); by 0.01 eV on average and 0.08 at most with a finer k-mesh (15 holes, in PBEsol); by 0.03 eV on average and 0.13 at most with a cutoff of 600 eV and exact projectors (9 holes, in r²SCAN). Between our thin slabs of one compound, the distance of the substrate's own lines from each other varies by up to about 0.4 eV (0.7 in SrTiO₃). No shift of a surface species from a free molecule was checked against measurements, and such a one also has the error of the face's vacuum level. The lines are for this coverage, and include the field of the species in the other cells. In three PBEsol tests outside metals, a quarter of the coverage moved a line by 0.14 to 0.37 eV, or 14 to 27% of the species' change to the vacuum level. A line also depends on its structure: bonds 0.02 Å shorter moved one molecule's Hf 4f by 0.22 eV.", "substrate": {"about": "Its own lines are of a hole on one atom near the clean slab's middle, which is only 4 Å under its outermost atoms, moved by their initial-state shifts to the mean of that element's atoms there.", "binding_energy_eV": {"Si 2p3/2": {"r²SCAN": 104.67, "HSE06": 104.68, "PBEsol": 104.55}, "N 1s": {"r²SCAN": 400.42, "HSE06": 400.44, "PBEsol": 400.55}}, "standard_deviation_of_those_atoms'_levels_in_r²SCAN_eV": {"Si": 0.05, "N": 0.1}, "electronic_permittivity_in_the_slab's_middle_in_r²SCAN": 4.1, "change_of_the_vacuum_level_from_the_clean_face's_in_r²SCAN_eV": 1.33}, "lines": [{"line": "Ti 2p3/2", "atom": "Ti1", "which_is": "Ti in TiBr4, bonded to 4 Br, and to N of the surface", "atoms_like_it_with_itself": 1, "bond_lengths_ang": {"Br": [2.39, 2.39, 2.42, 2.48], "surface N": [2.1]}, "height_over_the_clean_face's_outermost_heavy_atom_ang": 2.1, "rerun": "So r²SCAN and HSE06 were run again from r²SCAN's own ground state, which stops sooner, with less of that transfer, and those are the values here. Where a transfer is real, the first value may be the better one. PBEsol's correction for the images takes the new dipole too. At first r²SCAN gave 460.89 eV.", "doubt": "Its energy was slow to settle, probably as electrons drifted into a level that the hole pulls down. So every functional's value may include some or all of that transfer, and a measured line may be split, or lie higher. ", "binding_energy_eV": {"r²SCAN": 461.27, "HSE06": 461.4, "PBEsol": 460.81}, "shifts": [{"from": "free TiBr4's Ti bonded to 4 Br", "eV": {"r²SCAN": -2.87, "HSE06": -2.69, "PBEsol": -2.95}, "initial-state_part_in_r²SCAN_eV": -1.2, "final-state_part_in_r²SCAN_eV": -1.67}], "in_r²SCAN": {"bader_charge_without_and_with_the_hole_e": [1.93, 1.61], "species'_gain_of_bader_electrons_with_the_hole": 0.62, "correction_for_the_hole's_images_already_included_eV": 2.2}}, {"line": "Br 3d5/2", "atom": "Br2", "which_is": "Br in TiBr4, bonded to Ti", "atoms_like_it_with_itself": 4, "bond_lengths_ang": {"Ti": [2.42]}, "hydrogen_bonds": ["accepted from N, 2.65 Å from the H", "accepted from N, 2.56 Å from the H"], "height_over_the_clean_face's_outermost_heavy_atom_ang": 2.1, "doubt": "Its energy was slow to settle, probably as electrons drifted into a level that the hole pulls down. So every functional's value may include some or all of that transfer, and a measured line may be split, or lie higher. ", "binding_energy_eV": {"r²SCAN": 72.88, "HSE06": 72.96, "PBEsol": 72.91}, "shifts": [{"from": "free TiBr4's Br bonded to Ti", "eV": {"r²SCAN": -3.17, "HSE06": -3.12, "PBEsol": -3.14}, "initial-state_part_in_r²SCAN_eV": -2.05, "final-state_part_in_r²SCAN_eV": -1.12}], "in_r²SCAN": {"bader_charge_without_and_with_the_hole_e": [-0.53, 0.08], "species'_gain_of_bader_electrons_with_the_hole": 0.2, "range_of_the_like_atoms'_initial-state_shifts_from_this_one_eV": [-0.19, 0.23], "correction_for_the_hole's_images_already_included_eV": 2.37}}, {"line": "N 1s", "atom": "N3", "which_is": "surface N bonded to 2 H and Si, and to Ti of the species", "atoms_like_it_with_itself": 1, "bond_lengths_ang": {"H": [1.03, 1.05], "Si": [1.81], "species Ti": [2.1]}, "hydrogen_bonds": ["donated to N, 2.24 Å from the H", "donated to N, 1.85 Å from the H"], "height_over_the_clean_face's_outermost_heavy_atom_ang": 0.0, "binding_energy_eV": {"r²SCAN": 402.68, "HSE06": 402.79, "PBEsol": 402.62}, "shifts": [{"from": "the substrate's own line", "eV": {"r²SCAN": 2.26, "HSE06": 2.36, "PBEsol": 2.07}, "initial-state_part_in_r²SCAN_eV": 2.02, "final-state_part_in_r²SCAN_eV": 0.24}], "in_r²SCAN": {"bader_charge_without_and_with_the_hole_e": [-1.65, -1.49], "correction_for_the_hole's_images_already_included_eV": 2.19}}], "agreement_of_the_functionals": {"shifts_whose_sign_they_agree_on": 3, "shifts_whose_sign_they_disagree_on": 0, "their_mean_span": "0.20 eV, or 7% of the shifts' mean size"}, "clean_face's_top_atoms'_binding_energies_in_r²SCAN_eV": ["N bonded to 2 H and Si, 0.0 Å deep: 402.16", "N bonded to H and 2 Si, 1.5 Å deep: 400.95", "N bonded to 3 Si, 1.2 Å deep: 400.59", "N bonded to 3 Si, 2.9 Å deep: 400.64"], "structure": {"about": "In Å, with z along the outward normal. The atoms with lines are numbered, and the rest of the species and the slab's nearest atoms follow.", "cell_ang": [[13.158, 0.0, 0.0], [-6.579, 11.395, 0.0], [0.0, 0.0, 22.0]], "atoms": ["Ti1 0.00 0.00 0.00", "Br2 0.07 -2.42 0.02", "N3 0.05 0.03 -2.10", "Br -0.05 2.47 -0.17", "Br 2.10 0.11 1.12", "Br -2.10 0.01 1.14", "H -0.46 0.91 -2.28", "H 1.03 0.30 -2.35", "Si -0.50 -0.96 -3.51", "H 1.74 -2.99 -1.83", "H -2.18 -3.06 -1.23", "N 2.05 1.28 -3.54", "H 1.77 2.06 -2.93", "N -2.18 -1.16 -3.32", "N 0.04 -0.15 -4.94", "H -3.72 -0.07 -1.19", "H -1.85 4.40 -1.34", "N 0.22 -2.49 -3.53", "H -0.17 -3.13 -2.84", "N -2.18 1.57 -3.55", "H -2.14 2.18 -2.74", "H 4.21 0.74 -1.21", "H 2.79 3.52 -1.25", "Si 1.05 1.26 -4.95", "H -0.01 4.45 -2.81", "H 1.78 4.71 -1.84", "N -2.31 -3.59 -2.08", "N 2.39 -3.72 -2.07", "N -2.46 4.00 -2.03", "N 2.39 3.94 -2.07"]}, "run_times": ["the ground state of a slab in VASP, in PBEsol and then r²SCAN and then HSE06, with its answer to a field (164 atoms): 1,872 s on 16 vCPUs (Intel Xeon).", "a core hole of a slab in VASP, in PBEsol and then r²SCAN and then HSE06, 3 runs (164 atoms): 849 to 2,019 s each on 16 vCPUs (AMD EPYC, Intel Xeon).", "a core hole of a slab in VASP, in r²SCAN and then HSE06 (164 atoms): 1,532 s on 16 vCPUs (AMD EPYC)."]}